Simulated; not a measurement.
{"material": "amorphous In₇₄Si₂₀Ga₆ oxide", "family": "amorphous oxide semiconductors", "design": {"base": "In", "second": "Si", "second_percent": 20, "third": "Ga", "third_percent": 6, "fourth": null, "fourth_percent": 0}, "nominal_atomic_percent": {"Ga": 2.31, "In": 28.46, "O": 61.54, "Si": 7.69}, "method": "One cell of this glass, which learned potentials quenched from the melt and DFT then relaxed. One cell's values scatter about the glass's. Springs kept the hot anions from pairing. So fast a quench leaves more disorder than a real glass has, and the composition may really crystallise or unmix. VASP then calculated the cells in r²SCAN+rVV10 at one k-point, without spin. A cell counts as relaxed if no force is over 0.15 eV/Å. A learned potential proposes how the ions follow a strain or a field, and directions in which it slides are pinned. That can leave one cell's modulus a fifth too high. The moduli are Voigt's averages, an upper bound. Neighbours are counted within 1.32 times the cation's usual distance to its three nearest anions, and their means are over the cations. The mean bond length averages each kind of bond's median. The formation energy is from the elements' crystals and molecules, whose runs had their own cutoff and k-meshes, with no correction. The electrons' responses are plain r²SCAN's. ε∞ is from our DFT code, by perturbation theory on a 3×3×3 mesh, with the cells as VASP had relaxed them. The ions' part of κ is VASP's, with Born charges from a finite field at one k-point. The spectrum is VASP's, of independent electrons on a 3×3×3 mesh, with the empty bands raised by HSE06's shift. Tauc's line is fitted where α is 30,000 to 200,000 per cm, and no gap is given where it ends well below the cells' lowest transitions. The index is at 633 nm, from our DFT code's ε∞, with that spectrum's dispersion.", "check_against_measurements": {"summary": "Against measurements on dense films and bulk glasses of oxides and oxynitrides, this method's mean error, and its root-mean-square error in a change, were: density 1% low and 5% (45 cases); Young's modulus 18% low and 21% (29 cases); index 1% high and 3% (34 cases); dielectric constant κ 3% low and 37% (76 cases); Tauc gap 13% low and 23% (31 cases, and 1 with no value). Over amorphous materials of all sorts, they were 1% high and 2% for 50 bond lengths, and 1% high and 13% for 53 coordination numbers. No formation energy or thermal conductivity was compared. Those cases had ε∞ from VASP's finite field at one k-point, so the index and κ with our DFT code's ε∞ haven't been compared with measurements.", "properties": {"density": {"bar": "met", "least_change_taken_as_resolved": "12%"}, "Young's modulus": {"bar": "missed, with an error in a change of 21% (23% among films), against a bar of 11% and 64% for predicting no change", "least_change_taken_as_resolved": "26%"}, "refractive index": {"bar": "missed, with an error in a change of 4.1% among films, against a bar of 3.5% and 19% for predicting no change", "least_change_taken_as_resolved": "7%"}, "dielectric constant κ": {"bar": "missed, with an error in a change of 37% (45% among films), against a bar of 15% and 90% for predicting no change", "least_change_taken_as_resolved": "57%"}, "mean bond length": {"bar": "missed, with an error in a change of 2.7% among films, against a bar of 2% and 22% for predicting no change", "least_change_taken_as_resolved": "4%"}, "mean coordination number": {"bar": "missed, with an error in a change of 13% (15% among films), against a bar of 10% and 69% for predicting no change", "least_change_taken_as_resolved": "17%"}}}, "atoms_in_the_cell": {"Ga": 3, "In": 29, "O": 62, "Si": 7}, "density_g_per_cm3": 5.916, "youngs_modulus_gpa": 94.024, "mean_coordination": 5.051, "mean_bond_length_angstrom": 2.054, "formation_energy_ev_per_atom": -2.041, "static_dielectric_constant": 15.934, "refractive_index": 2.013, "bulk_modulus_gpa": 94.105, "shear_modulus_gpa": 35.255, "electronic_dielectric_constant": 3.88, "hse06_gap_between_levels_at_gamma_ev": 2.685, "failures": [], "structure_from_the_learned_potential": {"cubic_cell_side_angstrom": 11.004, "positions_angstrom": {"Ga": [[5.615, 2.722, 2.13], [3.262, 4.613, 3.26], [4.226, 6.929, 7.206]], "In": [[8.516, 9.975, 4.902], [0.767, 2.614, 9.019], [2.058, 7.591, 2.793], [9.596, 0.284, 10.869], [7.02, 5.014, 3.16], [6.936, 4.657, 8.932], [7.689, 7.028, 6.451], [0.265, 8.068, 5.504], [3.271, 10.673, 4.359], [2.587, 2.005, 1.138], [6.064, 10.427, 2.095], [2.539, 10.894, 9.007], [10.026, 4.167, 0.178], [0.187, 8.428, 10.96], [8.239, 7.441, 10.203], [5.458, 1.571, 9.988], [1.734, 4.705, 6.402], [5.54, 4.724, 5.814], [8.993, 9.627, 8.049], [0.773, 2.415, 4.149], [10.224, 5.724, 8.193], [5.489, 9.995, 7.178], [9.145, 3.415, 6.095], [8.539, 1.679, 2.647], [0.486, 10.668, 2.755], [2.292, 5.41, 0.116], [8.791, 7.934, 2.779], [6.232, 1.704, 5.193], [5.234, 7.795, 3.936]], "O": [[1.8, 9.134, 9.623], [10.584, 1.596, 2.691], [4.896, 0.127, 5.58], [9.094, 0.655, 8.7], [1.555, 9.18, 3.983], [4.257, 5.496, 0.489], [4.624, 2.352, 0.674], [7.392, 3.308, 1.928], [2.996, 6.931, 8.55], [7.182, 3.656, 4.87], [6.57, 6.113, 10.459], [2.525, 3.314, 7.769], [9.775, 9.697, 3.256], [8.873, 7.498, 8.13], [0.325, 10.367, 0.756], [10.849, 3.796, 7.508], [4.387, 9.555, 8.91], [10.77, 4.616, 1.968], [9.163, 7.899, 5.141], [8.012, 0.896, 4.462], [4.924, 8.079, 0.204], [1.58, 8.687, 7.056], [4.728, 8.308, 6.082], [10.373, 4.131, 4.492], [5.034, 3.501, 8.844], [10.506, 1.755, 5.781], [0.445, 7.151, 9.189], [0.869, 0.711, 7.928], [7.701, 2.103, 6.913], [6.84, 8.901, 9.594], [8.934, 5.277, 9.854], [6.476, 6.354, 4.796], [3.642, 5.57, 6.107], [0.843, 4.482, 10.082], [3.579, 6.431, 3.414], [9.542, 9.362, 9.996], [6.186, 6.635, 2.015], [5.929, 6.086, 7.526], [7.42, 2.6, 9.559], [2.114, 1.488, 10.274], [0.406, 6.243, 6.52], [10.312, 2.222, 10.611], [7.044, 9.024, 3.372], [9.451, 7.47, 0.884], [10.311, 10.17, 6.341], [5.007, 4.011, 3.338], [1.561, 0.489, 5.347], [4.278, 9.404, 2.998], [5.312, 10.636, 0.099], [8.307, 5.028, 7.169], [2.212, 3.79, 4.567], [7.919, 0.35, 1.191], [0.372, 6.593, 3.69], [6.496, 0.442, 8.494], [4.01, 1.207, 8.31], [4.755, 2.85, 6.299], [7.43, 9.392, 6.632], [2.252, 0.947, 2.879], [8.875, 5.904, 3.252], [5.59, 1.191, 3.12], [2.393, 3.966, 1.761], [1.63, 7.228, 0.875]], "Si": [[10.398, 5.314, 3.357], [5.436, 6.551, 0.547], [7.744, 1.485, 8.389], [1.71, 7.936, 8.483], [0.32, 0.493, 6.411], [5.391, 9.261, 10.181], [4.044, 2.758, 7.773]]}}, "structure_relaxed_by_dft": {"cubic_cell_side_angstrom": 10.988, "positions_angstrom": {"Ga": [[5.6, 2.728, 2.113], [3.26, 4.624, 3.249], [4.217, 6.921, 7.212]], "In": [[8.503, 9.959, 4.893], [0.763, 2.609, 9.003], [2.066, 7.604, 2.786], [9.578, 0.292, 10.855], [7.019, 5.009, 3.152], [6.928, 4.646, 8.915], [7.68, 7.018, 6.443], [0.27, 8.065, 5.505], [3.267, 10.668, 4.35], [2.558, 2.01, 1.128], [6.048, 10.41, 2.086], [2.527, 10.865, 8.979], [9.997, 4.16, 0.19], [0.184, 8.421, 10.952], [8.229, 7.426, 10.191], [5.428, 1.568, 9.965], [1.726, 4.701, 6.388], [5.534, 4.722, 5.8], [8.981, 9.615, 8.039], [0.779, 2.416, 4.136], [10.207, 5.709, 8.183], [5.481, 9.989, 7.173], [9.126, 3.401, 6.081], [8.522, 1.681, 2.639], [0.486, 10.654, 2.75], [2.29, 5.409, 0.092], [8.777, 7.914, 2.78], [6.221, 1.701, 5.176], [5.229, 7.797, 3.942]], "O": [[1.801, 9.112, 9.633], [10.565, 1.592, 2.689], [4.888, 0.128, 5.569], [9.097, 0.664, 8.672], [1.556, 9.177, 3.996], [4.248, 5.488, 0.514], [4.597, 2.352, 0.662], [7.389, 3.311, 1.899], [2.989, 6.887, 8.573], [7.194, 3.646, 4.851], [6.547, 6.105, 10.43], [2.512, 3.303, 7.752], [9.769, 9.675, 3.25], [8.868, 7.488, 8.117], [0.331, 10.366, 0.75], [10.822, 3.782, 7.492], [4.37, 9.525, 8.893], [10.76, 4.584, 1.979], [9.149, 7.881, 5.131], [7.998, 0.89, 4.452], [4.913, 8.069, 0.223], [1.604, 8.674, 7.064], [4.713, 8.306, 6.079], [10.384, 4.133, 4.508], [5.029, 3.479, 8.811], [10.477, 1.739, 5.76], [0.439, 7.134, 9.189], [0.861, 0.704, 7.922], [7.668, 2.106, 6.907], [6.822, 8.876, 9.581], [8.914, 5.27, 9.845], [6.473, 6.348, 4.784], [3.633, 5.565, 6.1], [0.826, 4.474, 10.067], [3.585, 6.444, 3.414], [9.522, 9.355, 9.991], [6.205, 6.632, 2.009], [5.922, 6.08, 7.522], [7.414, 2.602, 9.558], [2.131, 1.487, 10.24], [0.42, 6.254, 6.526], [10.3, 2.219, 10.604], [7.03, 9.018, 3.37], [9.44, 7.453, 0.89], [10.31, 10.139, 6.328], [5.012, 4.019, 3.333], [1.576, 0.501, 5.352], [4.264, 9.396, 2.987], [5.292, 10.623, 0.096], [8.288, 5.016, 7.156], [2.218, 3.788, 4.558], [7.902, 0.335, 1.191], [0.388, 6.589, 3.686], [6.494, 0.434, 8.501], [4.003, 1.181, 8.26], [4.741, 2.849, 6.264], [7.419, 9.385, 6.626], [2.252, 0.954, 2.876], [8.873, 5.887, 3.252], [5.583, 1.192, 3.107], [2.387, 3.971, 1.749], [1.62, 7.21, 0.878]], "Si": [[10.399, 5.307, 3.361], [5.433, 6.542, 0.554], [7.735, 1.488, 8.385], [1.713, 7.912, 8.493], [0.32, 0.489, 6.4], [5.371, 9.242, 10.171], [4.03, 2.741, 7.737]]}}, "run_times": ["r²SCAN response to a field in our DFT code, 4 runs (99 to 101 atoms): 26 to 29 s each on one H100."]}